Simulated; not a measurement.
{"formula": "TaAs2", "space_group": "C2/m", "property": "surface energy and work function", "of": {"face": "(1 0 -1)", "termination": "As, with As at 0.64 Å and Ta at 1.17 Å beneath it as cut"}, "method": {"name": "r²SCAN on a slab", "program": "dft", "known_error": "In our r²SCAN tests, work functions were 0.2 eV too low on average and up to 0.7 (37 faces of 16 crystals), and five elements' mean surface energies within 21% of measurement; compounds' are untested."}, "notes": ["The surface stress is rough: in our test on one face of a metal, it went from 0.8 to 1.9 N/m with the mesh and the thickness.", "The cut breaks 13.4 Ta–As (2.67 to 2.74 Å) and 6.7 As–As (2.87 Å) bonds per nm², besides 6.7 As–As (3.06 Å) contacts, for the two new faces together.", "The slab is bare and stoichiometric. A learned potential (PET-OMat) chose its cut and starting positions, from which r²SCAN relaxed it. A reconstruction may have been missed, and no other thickness was tried.", "The values leave out spin–orbit coupling."], "structure": {"cell": {"a": 9.365, "b": 3.417, "c": 7.799, "beta": 119.76}, "sites": [["Ta", "4i", 0.1574, 0, 0.1962], ["As", "4i", 0.1399, 0, 0.5279], ["As", "4i", 0.4055, 0, 0.1058]], "relaxed_in": "r²SCAN", "starting_structure": "a calculated one from the Materials Project", "slab": {"atoms": 24, "thickness_A": 14.5, "surface_cell": {"a": 3.42, "b": 8.72, "gamma": 90.0}}}, "values": {"surface_energy_J_per_m2": 1.13, "work_function_eV": 5.01, "tensile_surface_stress_averaged_over_directions_N_per_m": 2.2, "outer_atoms_move_out_from_slab_middle_A": {"As": -0.07}}, "ground_state": {"method": "r²SCAN", "program": "dft", "energy_above_hull_meV_per_atom": 0, "magnetic_order": "none"}, "run_times": {"this_property": ["The learned potential PET-OMat, first guess at the structure, which DFT may not use (6 atoms): 11 s on 4 vCPUs (AMD EPYC).", "The learned potential PET-OMat, screening and relaxations of candidate slabs, 3 runs (at most 112 atoms): from 16 s (1 face) to 3.1 min (13 faces) on 16 vCPUs (AMD EPYC), summing to 3.9 min.", "r²SCAN relaxation in a fixed cell, 3 runs (cell with vacuum): from 35 s (24 atoms, 55 k-points, 5 steps) to 58 s (18 atoms, 66 k-points, 5 steps) on 16 vCPUs (AMD EPYC), summing to 2.4 min.", "r²SCAN single point, 6 runs: from 20 s (6 atoms, 1,792 k-points) to 40 s (18 atoms, 128 k-points, cell with vacuum) on 16 vCPUs (AMD EPYC), summing to 3.2 min.", "Together these used 2.5 vCPU-hours.", "These runs were for 3 cuts of its faces together."]}}